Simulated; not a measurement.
{"formula": "C24H36N2O4S2", "space_group": "P-1", "property": "band gap", "method": {"name": "HSE06, without phonons or spin–orbit coupling, but for the values that name the coupling", "program": "dft", "known_error": "In our tests on crystals of molecules or rare-gas atoms, HSE06's gap was 2 to 4.6 eV narrower than our G₀W₀'s and 3.8 narrower than one measured band gap, though 0.3 above one edge of absorption."}, "notes": ["Coordinates of k are in the reciprocal axes of the conventional cell."], "caution": "The crystal's structure or ground state is in some doubt; see the notes after the results.", "values": {"band_gap_eV": 4.76, "gap_type": "direct", "valence_top_at": "zone-boundary point k = (0.5, 0, 0)", "conduction_bottom_at": "zone-boundary point k = (0.5, 0, 0)", "least_direct_gap_eV": 4.76, "band_gap_with_spin_orbit_eV": 4.76}, "structure": {"cell": {"a": 5.056, "b": 9.71, "c": 12.455, "alpha": 96.56, "beta": 99.38, "gamma": 97.5}, "sites": [["C", "2i", -0.0724, 0.219, 0.031], ["C", "2i", -0.0011, 0.1594, 0.1265], ["C", "2i", 0.1171, 0.1842, 0.5414], ["C", "2i", 0.0955, 0.3371, 0.0132], ["C", "2i", 0.3254, 0.8421, 0.0497], ["C", "2i", 0.23, 0.2159, 0.2031], ["C", "2i", 0.3248, 0.3961, 0.0899], ["C", "2i", 0.4135, 0.2035, 0.5965], ["C", "2i", 0.4108, 0.4925, 0.4432], ["C", "2i", 0.3921, 0.3351, 0.1844], ["C", "2i", 0.4768, 0.075, 0.6501], ["C", "2i", 0.4859, 0.3332, 0.6838], ["H", "2i", -0.0133, 0.1509, 0.5985], ["H", "2i", 0.1307, 0.9321, 0.8585], ["H", "2i", 0.0747, 0.1042, 0.4693], ["H", "2i", 0.0583, 0.2805, 0.5148], ["H", "2i", 0.0449, 0.3848, 0.9392], ["H", "2i", 0.3707, 0.7733, 0.1112], ["H", "2i", 0.3056, 0.9441, 0.0924], ["H", "2i", 0.2488, 0.5562, 0.4461], ["H", "2i", 0.2849, 0.169, 0.2768], ["H", "2i", 0.2993, 0.6544, 0.2779], ["H", "2i", 0.3131, 0.384, 0.4178], ["H", "2i", 0.3139, 0.9109, 0.3058], ["H", "2i", 0.4988, 0.8582, 0.0079], ["H", "2i", 0.3436, 0.0541, 0.7093], ["H", "2i", 0.3616, 0.3199, 0.7469], ["H", "2i", 0.4438, 0.9812, 0.5892], ["H", "2i", 0.4527, 0.4892, 0.0772], ["H", "2i", 0.5415, 0.2179, 0.5342], ["O", "2i", 0.1309, 0.5134, 0.771], ["O", "2i", 0.2527, 0.6865, 0.646], ["N", "2i", 0.4295, 0.4613, 0.638], ["S", "2i", 0.3263, 0.5837, 0.7155]], "relaxed_in": "r²SCAN+rVV10", "starting_structure": "a measured one from the Crystallography Open Database"}, "ground_state": {"method": "r²SCAN+rVV10", "program": "dft", "energy_above_hull_meV_per_atom": 152, "band_gap_eV": 3.85, "magnetic_order": "none"}, "notes_on_the_results": {"notes": ["Spin–orbit coupling doesn't change the gap in r²SCAN on this structure, and so is taken not to change HSE06's.", "The remaining notes are on the crystal's structure and ground state.", "The crystal's relaxation moved far from the starting structure.", "Its volume ends 10% smaller than in the measured structure from which it began. The calculation leaves out thermal and zero-point expansion."]}, "run_times": {"this_property": ["HSE06 single point with band energies (68 atoms, 12 k-points, bands at 5 k-points): 25 s on 32 vCPUs (AMD EPYC).", "r²SCAN single point, 2 runs (68 atoms): 7 s (20 k-points) and 20 s (80 k-points) on 16 vCPUs (AMD EPYC).", "r²SCAN single point with band energies, 2 runs (68 atoms, 20 k-points): 23 s (bands at 38 k-points) and 25 s (bands at 80 k-points) on 16 vCPUs (AMD EPYC).", "r²SCAN+SOC single point with band energies (68 atoms, 20 k-points, with a search for the band edges over many further k-points): 31 s on 16 vCPUs (AMD EPYC).", "Together these used 42 vCPU-minutes.", "Of these, the runs added for a study of the band edges with spin–orbit coupling (methods run: r²SCAN, r²SCAN+SOC) used 28 vCPU-minutes.", "A calculation may also rest on runs that weren't added for it."]}}